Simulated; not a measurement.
{"formula": "CoSb2", "space_group": "P2_1/c", "property": "Seebeck coefficient against doping and temperature", "of": {"carriers": "electrons"}, "method": {"name": "Boltzmann equation at a constant relaxation time, on r²SCAN's bands with spin–orbit coupling", "program": "The DFT code and BoltzTraP2 26.3.1", "known_error": "In our tests on six undoped semimetals at 300 K, it had the wrong sign in four, and missed the measured coefficients by 9 to 177 μV/K. In later tests with the DFT code on ScAs and WSi₂, whose bands overlap by over 1 eV, it had the right signs, and missed their small coefficients by up to 7 μV/K. Our only test on a doped crystal whose bands overlap by over 0.1 eV in r²SCAN was Cu₃SbSe₄, which is really a semiconductor, and there it missed measured coefficients by up to 340 μV/K."}, "notes": ["BoltzTraP2 interpolated the bands from 664 k-points that symmetry leaves distinct, and misses further points near the edges by about 3 meV.", "Each mass is that of one parabolic band with as many electrons and the same conductivity or Seebeck coefficient. Those are of the electrons alone, and count the undoped crystal's own among them.", "The values without an axis are for grains of all orientations side by side. In so low a symmetry the axes are the conductivity's principal ones, which are found anew at each doping and temperature.", "While one sign of carrier conducts, the coefficient depends on how the relaxation time changes with energy, and not on its length. The second set of values has scattering in proportion to the density of states, which in doped crystals missed measurements by more, nearly always falling short, and sometimes had the wrong sign. Among undoped semimetals it had the measured sign in CoSi, NbP, NbAs, TaAs and ScAs, but on r²SCAN's bands not in Fe₂VAl.", "Doping only moves the Fermi level in the static crystal's bands, which is crude at 10²¹ per cm³. Phonon drag and polarons are left out, and whether the crystal can be so doped or so heated isn't calculated.", "The remaining notes are on the crystal's structure and ground state.", "r²SCAN puts the magnetic metals Cr, Fe and Co too low in energy beside many of their compounds, so one that has been made can seem unstable, most of all where that element is among its competing phases."], "caution": "Some of these results are doubtful; see the notes after them.", "values": {"net_doping_per_cm3": [1e+18, 1e+19, 1e+20, 1e+21], "seebeck_coefficient_microvolt_per_K": {"300 K": [1, -2, -31, -70], "600 K": [-1, -3, -23, -96], "900 K": [-9, -10, -23, -95]}, "seebeck_coefficient_with_scattering_by_density_of_states_microvolt_per_K": {"300 K": [56, 56, 51, -53], "600 K": [58, 58, 54, -37], "900 K": [40, 40, 38, -20]}, "seebeck_coefficient_by_axis_microvolt_per_K": {"best conducting": {"300 K": [-12, -16, -46, -82], "600 K": [-25, -28, -58, -117], "900 K": [-47, -49, -71, -126]}, "second": {"300 K": [-15, -17, -42, -45], "600 K": [-14, -15, -18, -57], "900 K": [-4, -4, -1, -43]}, "third": {"300 K": [51, 49, 25, -60], "600 K": [64, 63, 49, -69], "900 K": [61, 60, 52, -52]}}, "conductivity_over_relaxation_time_1e18_per_ohm_m_s": {"300 K": [16, 16, 16, 42], "600 K": [25, 25, 25, 45], "900 K": [35, 35, 35, 50]}, "conductivity_over_relaxation_time_by_axis_1e18_per_ohm_m_s": {"best conducting": {"300 K": [24, 24, 25, 80], "600 K": [36, 36, 37, 84], "900 K": [49, 49, 51, 91]}, "second": {"300 K": [13, 13, 14, 29], "600 K": [22, 22, 22, 30], "900 K": [32, 32, 31, 34]}, "third": {"300 K": [11, 11, 9.8, 17], "600 K": [18, 18, 17, 19], "900 K": [25, 25, 24, 24]}}, "undoped_seebeck_coefficient_microvolt_per_K": {"300 K": 2, "600 K": -1, "900 K": -8}, "undoped_seebeck_coefficient_with_scattering_by_density_of_states_microvolt_per_K": {"300 K": 56, "600 K": 58, "900 K": 40}, "undoped_seebeck_coefficient_by_axis_microvolt_per_K": {"best conducting": {"300 K": -12, "600 K": -25, "900 K": -47}, "second": {"300 K": -14, "600 K": -14, "900 K": -4}, "third": {"300 K": 51, "600 K": 64, "900 K": 61}}, "undoped_conductivity_over_relaxation_time_1e18_per_ohm_m_s": {"300 K": 16, "600 K": 25, "900 K": 35}, "undoped_conductivity_over_relaxation_time_by_axis_1e18_per_ohm_m_s": {"best conducting": {"300 K": 24, "600 K": 36, "900 K": 49}, "second": {"300 K": 13, "600 K": 22, "900 K": 32}, "third": {"300 K": 11, "600 K": 18, "900 K": 25}}, "undoped_carriers_of_each_sign_per_cm3": {"300 K": 1.3e+20, "600 K": 2.2e+20, "900 K": 3.5e+20}, "fermi_level_above_the_conduction_band_bottom_eV": {"300 K": [0.07, 0.07, 0.09, 0.19], "600 K": [0.05, 0.05, 0.07, 0.18], "900 K": [0.03, 0.04, 0.05, 0.16]}, "conductivity_mass_in_electron_masses": {"300 K": [0.66, 0.66, 0.67, 0.72], "600 K": [0.7, 0.7, 0.7, 0.73], "900 K": [0.73, 0.73, 0.73, 0.75]}, "seebeck_mass_in_electron_masses": {"300 K": [2.1, 2.1, 2.4, 2.8], "600 K": [2.5, 2.5, 2.5, 2.5], "900 K": [2.4, 2.4, 2.4, 2.3]}, "highest_power_factor_over_relaxation_time_1e10_W_per_m_K2_s": {"300 K": 21, "600 K": 41, "900 K": 45}, "doping_at_that_power_factor_per_cm3": {"300 K": 9e+20, "600 K": 1e+21, "900 K": 1e+21}, "seebeck_coefficient_at_that_power_factor_microvolt_per_K": {"300 K": -73, "600 K": -96, "900 K": -95}, "overlap_of_these_bands_eV": 0.22}, "structure": {"cell": {"a": 6.491, "b": 6.38, "c": 6.527, "beta": 116.97}, "sites": [["Co", "4e", 0.2307, 0, 0.2195], ["Sb", "4e", 0.1514, 0.6429, 0.3344], ["Sb", "4e", 0.3526, 0.1393, 0.6313]], "relaxed_in": "r²SCAN", "starting_structure": "a calculated one from the Materials Project"}, "ground_state": {"method": "r²SCAN", "program": "dft", "energy_above_hull_meV_per_atom": 36, "magnetic_order": "none"}, "notes_on_the_results": {"notes": ["The undoped crystal's own electrons and holes change the coefficient by 10 μV/K or more up to 10²¹ per cm³ at 300 K, up to 10²¹ at 600 K and up to 10²¹ at 900 K, and the second set's often at heavier doping and lower temperature too. Those values, of which some even have their sign reversed, hang on the overlap, and on giving electrons and holes the same relaxation time. HSE06 gives these bands no gap.", "The bands have an overlap of 0.22 eV, against an overlap of 0.24 eV without spin–orbit coupling. A narrow gap or an overlap can change much with the method, and these results with it.", "Within 0.3 eV of their bottom, the conduction bands have minima at the zone-boundary point k = (0.5, 0, 0) (one valley), at a point near k = (0.21, 0.4, 0.22) (2 valleys, 0.09 eV higher), at a point near k = (0.22, 0.5, 0.26) (2 valleys, 0.14 eV higher), at the zone-boundary point k = (0.5, 0.5, −0.5) (one valley, 0.25 eV higher) and further off at other points. Here k is in the reciprocal axes of the conventional cell. Valleys with a barrier of under 15 meV between them count as one.", "If the real crystal has a gap, even HSE06 may leave it too narrow or closed, since the structure was relaxed without one, which can move the bonds that set it.", "The undoped values hang on the overlap, and the coefficient above all on the assumption that electrons and holes have the same relaxation time. At 600 and 900 K the two sets disagree even in its sign, so the bands alone don't settle it.", "The highest power factor is sought among the dopings of 10¹⁷ to 10²¹ per cm³ that give the coefficient the carriers' own sign, and leave the Fermi level within 0.5 eV of the overlap. At 600 and 900 K it is still rising at one of those limits. At 300, 600 and 900 K its coefficient is under 100 μV/K in size, so the carriers' own conduction of heat would leave a poor thermoelectric."]}, "run_times": {"this_property": ["r²SCAN+SOC single point with band energies, 6 runs (12 atoms, 240 k-points): from 45 s (bands at 60 k-points) to 78 s (bands at 145 k-points) on 16 vCPUs (AMD EPYC), summing to 6.4 min.", "BoltzTraP2, band interpolation and Boltzmann transport (12 atoms, 14 bands, 664 irreducible k-points): 37 s on 4 vCPUs (AMD EPYC).", "BoltzTraP2, band interpolation and search for valleys (12 atoms, 14 bands, 664 irreducible k-points): 29 s on 4 vCPUs (AMD EPYC).", "Together these used 1.8 vCPU-hours."]}}